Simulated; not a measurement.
{"formula": "Rb5IBr4", "space_group": "Immm", "property": "electric field gradients and quadrupole couplings", "method": {"name": "r²SCAN+rVV10", "program": "dft", "known_error": "In our tests on 74 crystals, 83 quadrupole couplings of various elements lay typically 10% from the measured ones, and within 25% four times in five, though small ones can be far off."}, "notes": ["The gradients are for atoms at rest. Vzz is the tensor's principal value of largest size. A coupling is the size of eQVzz/h, for the isotope's tabulated quadrupole moment Q (Stone, IAEA, INDC(NDS)-0833, 2021). A site's number counts its element's sites in the structure's order.", "Spin–orbit coupling is left out, which can move the gradients at and beside I. In our tests it moved some heavy elements' by next to nothing, and Bi's in Bi₂Se₃ by over half.", "The remaining notes are on the crystal's structure and ground state.", "The gap of a halide in r²SCAN+rVV10 is typically 25 to 35% too narrow, by our tests.", "With spin–orbit coupling a gap in r²SCAN+rVV10 is usually too narrow, so it needn't be nearer the real one than the gap without."], "caution": "Some of these results are doubtful; see the notes after them.", "structure": {"cell": {"a": 4.901, "b": 6.959, "c": 24.534}, "sites": [["Rb", "2a", 0, 0, 0], ["Rb", "4i", 0, 0, 0.1981], ["Rb", "4i", 0, 0, 0.3923], ["I", "2d", 0.5, 0, 0.5], ["Br", "4j", 0.5, 0, 0.1005], ["Br", "4j", 0.5, 0, 0.2959]], "relaxed_in": "r²SCAN+rVV10", "starting_structure": "a calculated one from the Alexandria database"}, "values": {"sites": {"Rb1": {"Vzz_1e21_V_per_m2": -1.53, "asymmetry": 0.1, "isotope": "87Rb", "quadrupole_coupling_size_MHz": 4.93, "highest_NQR_line_MHz": 2.47}, "Rb2": {"Vzz_1e21_V_per_m2": 0.75, "asymmetry": 0.63, "isotope": "87Rb", "quadrupole_coupling_size_MHz": 2.43, "highest_NQR_line_MHz": 1.29}, "Rb3": {"Vzz_1e21_V_per_m2": 0.45, "asymmetry": 0.87, "isotope": "87Rb", "quadrupole_coupling_size_MHz": 1.47, "highest_NQR_line_MHz": 0.82}, "I": {"Vzz_1e21_V_per_m2": 2.68, "asymmetry": 0.44, "isotope": "127I", "quadrupole_coupling_size_MHz": 44.6, "highest_NQR_line_MHz": 12.9}, "Br1": {"Vzz_1e21_V_per_m2": -0.39, "asymmetry": 0.75, "Vzz_axis": "along c", "isotope": "79Br", "quadrupole_coupling_size_MHz": 2.92, "highest_NQR_line_MHz": 1.59}, "Br2": {"Vzz_1e21_V_per_m2": 0.45, "asymmetry": 0.87, "Vzz_axis": "along b (towards a neighbouring Rb)", "isotope": "79Br", "quadrupole_coupling_size_MHz": 3.34, "highest_NQR_line_MHz": 1.87}}}, "ground_state": {"method": "r²SCAN+rVV10", "program": "dft", "energy_above_hull_meV_per_atom": 9, "magnetic_order": "none"}, "notes_on_the_results": {"notes": ["By Löwdin's projections, Br1's p orbital along the axis of Vzz holds 1.93 electrons, and the two across it 1.93 each on average; Br2's p orbital along the axis of Vzz holds 1.93 electrons, and the two across it 1.93 each on average. These counts move charge from anions to cations, so they compare only between sites with like neighbours, and to about 0.03 electron. In our tests an imbalance of under 0.2 electron followed the gradient poorly.", "Where the asymmetry is near 1, Vzz's sign and axis say little."]}, "run_times": {"this_property": ["r²SCAN+rVV10 single point with electric field gradients (10 atoms, 96 k-points): 23 s on 4 vCPUs (Intel Xeon).", "r²SCAN+rVV10 single point (10 atoms, 96 k-points): 29 s on 4 vCPUs (Intel Xeon).", "Together these used 3.5 vCPU-minutes."]}}